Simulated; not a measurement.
{"formula": "TbNi2B2", "space_group": "C2/c", "property": "surface energy and work function", "of": {"face": "(1 1 -1)", "termination": "Tb, with Ni at 0.16 Å beneath it as cut"}, "method": {"name": "r²SCAN on a slab", "program": "our DFT code", "known_error": "In our r²SCAN tests, work functions were 0.2 eV too low on average and up to 0.7 (37 faces of 16 crystals), and five elements' mean surface energies within 21% of measurement; compounds' are untested."}, "notes": ["The slab has no spin, so any moment that Ni would take up at the face is left out.", "The surface stress is rough: in our test on one face of a metal, it went from 0.8 to 1.9 N/m with the mesh and the thickness.", "The cut breaks 27.4 Tb–Ni (2.82 to 2.98 Å), 10.3 Tb–Tb (3.63 to 3.73 Å), 6.8 Ni–B (2.03 Å), 6.8 Tb–B (2.86 Å) and 3.4 Ni–Ni (2.43 Å) bonds per nm², for the two new faces together.", "The slab is bare and stoichiometric. A learned potential (PET-OMat) chose its cut and starting positions, from which r²SCAN relaxed it. A reconstruction may have been missed, and no other thickness was tried.", "The remaining notes are on the crystal's structure and ground state.", "Tb is calculated as trivalent, with its 4f electrons held in the core, so their moment and levels are left out. Its PAW file is pslibrary's, regenerated with an added f projector that was set by agreement with VASP."], "structure": {"cell": {"a": 8.383, "b": 5.29, "c": 6.795, "beta": 126.95}, "sites": [["Tb", "4e", 0, 0.1199, 0.25], ["Ni", "8f", 0.1248, 0.4056, 0.7001], ["B", "8f", 0.1711, 0.3258, 0.0265]], "relaxed_in": "r²SCAN", "starting_structure": "a measured one from the Crystallography Open Database", "slab": {"atoms": 30, "thickness_A": 12.4, "surface_cell": {"a": 4.96, "b": 6.04, "gamma": 102.6}}}, "values": {"surface_energy_J_per_m2": 1.81, "work_function_eV": 2.71, "tensile_surface_stress_averaged_over_directions_N_per_m": 1.7, "outer_atoms_move_out_from_slab_middle_A": {"Tb": -0.12}}, "ground_state": {"method": "r²SCAN", "program": "our DFT code", "energy_above_hull_meV_per_atom": 0, "magnetic_order_without_4f_moments": "none"}, "run_times": {"this_property": ["The learned potential PET-OMat, first guess at the structure, which DFT may not use (10 atoms): 10 s on 4 vCPUs (AMD EPYC).", "The learned potential PET-OMat, screening and relaxations of candidate slabs, 3 runs (at most 112 atoms): from 42 s (1 face) to 4.9 min (15 faces) on 16 vCPUs (AMD EPYC), summing to 6.8 min.", "Our DFT code, r²SCAN relaxation in a fixed cell, 3 runs (cell with vacuum): from 43 s (30 atoms, 48 k-points, 5 steps) to 2.6 min (60 atoms, 30 k-points, 8 steps) on 16 vCPUs (AMD EPYC), summing to 4.6 min.", "Our DFT code, r²SCAN single point, 6 runs: from 29 s (10 atoms, 1,584 k-points) to 1.7 min (60 atoms, 56 k-points, cell with vacuum) on 16 vCPUs (AMD EPYC), summing to 6.1 min.", "Together these used 4.7 vCPU-hours.", "These runs were for 3 cuts of its faces together."]}}